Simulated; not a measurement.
{"material": "P6₃/mcm Ti₅Si₃(0001) on R-3m Bi₃Se₄(0001)", "family": "joints between two conductors", "design": {"substrate": "Bi3Se4", "film": "Ti5Si3", "fit": 1}, "method": "One abrupt interface between two stoichiometric slabs in vacuum, at 0 K, with the film strained to the substrate. Indices are on the axes of each space group's standard setting. Each crystal was relaxed beforehand in r²SCAN+rVV10 in VASP. The learned potential PET-MAD ranked its faces and endings, and with D3 chose the arrangement, and but for magnetic metals and some other magnets set the film's thinning and inner displacements and each slab's far face, which DFT holds as they are. r²SCAN+rVV10 in our DFT code (PAW, 480 eV, dipole correction) relaxed up to 6 Å on each side of the interface, and the same atoms of each slab alone, for up to three pairs of endings. The values are those of the pair with the highest work of separation less the cost of its two cuts, which is the potential's less what the bare slabs gain in DFT.", "check_against_measurements": {"summary": "The works were compared with published values for 30 pairs. The 6 pairs of solid elements, whose values rest on estimated surface energies, were 0.27 J/m² off (root mean square), but the 24 of a metal on a carbide, nitride or boride, mostly measured as liquid drops and then raised by 28% (the median by which the solid metals' calculated surface energies exceed their liquids' measured surface tensions), were 1.3 J/m² too high on average, and their differences hardly beat predicting none (1.15 against 1.26 J/m²). The work functions of 41 faces, nearly all of elements, were 0.31 eV off, and 0.11 eV too low on average. Works between other compounds, and the distance, are unchecked. About a fifth of the library was added after this comparison: most of its magnets, ordered alloys and semimetals, every crystal of over 24 atoms, and those with Pr, Nd or a noble gas.", "properties": {"work of separation": {"bar": "missed, with an error in a change of 1.18 J/m², against a bar of 0.45 and 1.44 for predicting no change", "least_change_taken_as_resolved": "1.45 J/m²"}, "contact potential": {"bar": "missed, with an error in a change of 0.41 eV, against a bar of 0.30 and 0.82 for predicting no change", "least_change_taken_as_resolved": "0.45 eV"}}}, "warnings": ["Nothing tests how far the two crystals would react in time, or whether this interface could be grown. Other faces, endings or oxygen contents can give very different values."], "caution": "Some of these results are doubtful; see the notes after them.", "substrate": {"formula": "Bi3Se4", "space_group": "R-3m", "lattice_lengths_A": [4.327, 4.327, 37.874], "face": "(0001)", "cells_in_the_ending": 1, "outer_planes_before_relaxing": "Se, Bi at 1.4 Å", "on_the_relaxed_bare_face": "each element's outermost atom lies at a depth of 0.0 Å for Se and 1.4 Å for Bi", "bare_work_function_eV": 4.7}, "film": {"formula": "Ti5Si3", "space_group": "P6_3/mcm", "lattice_lengths_A": [7.44, 7.44, 5.104], "face": "(0001)", "cells_in_the_ending": 1, "outer_planes_before_relaxing": "Ti₂, Ti₃Si₃ at 1.3 Å, Ti₂ at 2.6 Å", "on_the_relaxed_bare_face": "each element's outermost atom lies at a depth of 0.0 Å for Ti and 1.1 Å for Si", "note": "The lattice lengths are the unstrained crystal's, and the bare levels the strained film's.", "bare_work_function_eV": 2.94}, "fit": "1 cell of Ti₅Si₃(0001) on 3 of Bi₃Se₄(0001), with [2-1-10] along [10-10], in 48.6 Å² and 61 atoms; the film is strained by +0.7% and +0.7% in the plane and −0.2% along its normal", "values": {"work_of_separation_J_per_m2": 2.71, "shortest_distance_across_A": 2.44, "contact_potential_eV": -1.76}, "standard_errors": {}, "definitions": {"work_of_separation_J_per_m2": "The energy to part the interface into two relaxed slabs, with the film still strained.", "shortest_distance_across_A": "The shortest distance between an atom of the substrate and one of the film.", "contact_potential_eV": "The film's work function less the substrate's, on the bare faces that join."}, "search": ["the learned potential PET-MAD, with D3's dispersion, relaxed 48 placings of 3 pairs of endings, and has a work of separation of 2.93 J/m² for this one", "Bi₃Se₄ ends, before relaxing and in one cell of its face, in Se, Bi at 1.4 Å", "Ti₅Si₃ ends, before relaxing and in one cell of its face, in Ti₂, Ti₃Si₃ at 1.3 Å, Ti₂ at 2.6 Å"], "other_endings": ["in the same DFT with Ti₅Si₃ ending in Ti, Ti₃Si₃ at 1.3 Å, Ti₂ at 2.6 Å (the cut goes through a plane of Ti₂, and leaves it partly filled, with Ti), which ranks 0.84 J/m² behind: contact potential −1.42 eV and work of separation 1.90 J/m², with a bare work function of 3.28 eV for Ti₅Si₃ and Ti–Se nearest across (its joined cell's furthest atom, of Se, moved 2.34 Å; less sure, for a rearranged joined cell and the start of a reaction or of mixing)", "in the same DFT with Ti₅Si₃ ending in Ti₃Si₃, Ti₂ at 1.3 Å, Ti₃Si₃ at 2.6 Å, which ranks 1.29 J/m² behind: contact potential −0.29 eV and work of separation 1.40 J/m², with a bare work function of 4.41 eV for Ti₅Si₃ and Si–Se nearest across (its joined cell's furthest atom, of Bi, moved 3.74 Å; less sure, for a rearranged joined cell, the start of a reaction or of mixing and a slab that may have changed form)"], "bonding": "shortest distance across 2.44 Å (Ti–Se, the film's atom first); contacts within 1.17 times their covalent radii and 0.7 Å of both atoms' shortest: Ti–Se 18.5 per nm² at 2.44–2.75 Å, Ti–Bi 2.1 per nm² at 3.04 Å", "structure": {"cell_A": [[0.0, 7.495, 0.0], [-6.491, -3.747, 0.0], [0.0, 0.0, 38.4]], "symbols": "Se Bi Se Bi Se Bi Se Se Bi Se Bi Se Bi Se Se Bi Se Bi Se Bi Se Ti Ti Ti Si Si Si Ti Ti Ti Ti Ti Si Si Si Ti Ti Ti Ti Ti Si Si Si Ti Ti Ti Ti Ti Si Si Si Ti Ti Ti Ti Ti Si Si Si Ti Ti", "substrate_atoms": 21, "positions_from_the_learned_potential_A": [[-2.17, 3.75, 7.2], [-4.33, 2.5, 8.6], [-2.16, 1.25, 10.58], [-4.33, -0.0, 12.21], [-4.34, 2.51, 13.72], [-2.21, 1.13, 16.87], [-4.7, 0.13, 18.79], [-4.33, 0.0, 7.2], [-6.49, -1.25, 8.6], [-4.33, -2.5, 10.58], [0.0, 0.0, 12.21], [-6.47, -1.24, 13.72], [-3.82, 3.62, 16.46], [-6.33, -3.41, 18.79], [-0.0, 0.0, 7.2], [-2.16, -1.25, 8.6], [-0.0, 5.0, 10.58], [-2.16, 3.75, 12.21], [-2.16, -1.24, 13.7], [-0.73, 3.68, 16.32], [-2.25, 4.66, 18.74], [-4.63, 1.29, 31.09], [-6.22, -3.46, 31.09], [-3.05, 4.04, 31.09], [-4.63, -1.47, 31.2], [-2.11, 1.67, 31.19], [-0.66, 5.41, 31.19], [-2.47, -0.63, 30.14], [-0.31, 3.12, 30.14], [-4.63, -2.52, 28.68], [-3.03, 2.19, 28.68], [-6.24, 2.19, 28.68], [-4.64, 0.16, 28.72], [-0.71, 0.85, 28.72], [-2.07, 4.6, 28.72], [-0.31, 3.12, 27.46], [-2.47, -0.63, 27.45], [-4.63, 1.24, 26.18], [-6.26, -3.44, 26.18], [-3.01, 4.06, 26.18], [-4.63, -1.44, 26.18], [-2.09, 1.65, 26.18], [-0.69, 5.4, 26.18], [-2.47, -0.64, 24.9], [-0.3, 3.12, 24.9], [-4.62, -2.52, 23.68], [-3.02, 2.19, 23.62], [-6.24, 2.18, 23.68], [-4.63, 0.16, 23.61], [-0.7, 0.85, 23.65], [-2.06, 4.59, 23.62], [-0.29, 3.1, 22.28], [-2.45, -0.63, 22.29], [-4.64, 1.23, 21.11], [-6.17, -3.48, 21.25], [-3.01, 4.07, 21.14], [-4.62, -1.44, 21.15], [-2.09, 1.66, 21.17], [-0.67, 5.39, 21.19], [-2.3, -0.38, 19.57], [-0.43, 2.82, 19.48]], "relaxed_positions_A": [[-2.17, 3.75, 7.2], [-4.33, 2.5, 8.6], [-2.16, 1.25, 10.58], [-4.33, 0.0, 12.21], [-4.34, 2.5, 13.74], [-2.1, 1.16, 16.94], [-4.74, 0.19, 18.77], [-4.33, 0.0, 7.2], [-6.49, -1.25, 8.6], [-4.33, -2.5, 10.58], [0.0, 0.0, 12.21], [-6.47, -1.24, 13.74], [-3.79, 3.62, 16.43], [-6.27, -3.44, 18.82], [-0.0, 0.0, 7.2], [-2.16, -1.25, 8.6], [-0.0, 5.0, 10.58], [-2.16, 3.75, 12.21], [-2.17, -1.25, 13.71], [-0.71, 3.75, 16.3], [-2.26, 4.68, 18.73], [-4.65, 1.29, 31.1], [-6.23, -3.46, 31.11], [-3.06, 4.04, 31.11], [-4.65, -1.47, 31.21], [-2.13, 1.66, 31.2], [-0.68, 5.41, 31.21], [-2.49, -0.63, 30.16], [-0.32, 3.12, 30.16], [-4.65, -2.52, 28.7], [-3.04, 2.19, 28.7], [-6.26, 2.19, 28.7], [-4.65, 0.16, 28.73], [-0.72, 0.85, 28.74], [-2.09, 4.6, 28.73], [-0.32, 3.12, 27.47], [-2.49, -0.63, 27.47], [-4.65, 1.24, 26.19], [-6.28, -3.44, 26.19], [-3.03, 4.06, 26.19], [-4.65, -1.44, 26.19], [-2.11, 1.65, 26.19], [-0.7, 5.4, 26.19], [-2.49, -0.64, 24.91], [-0.32, 3.12, 24.91], [-4.63, -2.53, 23.7], [-3.02, 2.18, 23.63], [-6.25, 2.18, 23.7], [-4.65, 0.15, 23.62], [-0.72, 0.85, 23.68], [-2.07, 4.6, 23.62], [-0.32, 3.09, 22.28], [-2.48, -0.62, 22.29], [-4.69, 1.2, 21.14], [-6.28, -3.44, 21.26], [-3.01, 4.1, 21.16], [-4.64, -1.46, 21.17], [-2.14, 1.68, 21.13], [-0.69, 5.4, 21.23], [-2.35, -0.36, 19.55], [-0.46, 2.82, 19.45]], "largest_force_eV_per_A": 0.024}, "notes_on_the_results": {"warnings": ["The joined cell has rearranged, moving an atom of Se in Bi₃Se₄ by 1.8 Å, and another search could end elsewhere.", "The crystals have begun to react or mix, and the values include that. These atoms have lost at least half of their shortest bonds to their own crystal, and are bonded to the other: 2 Bi of Bi₃Se₄ (from Se to Ti)."]}, "run_times": ["structure search with the learned potential PET-MAD and D3 (61 atoms): 254 s on 16 vCPUs (AMD EPYC).", "r²SCAN+rVV10 relaxation of a slab in our DFT code, 7 runs (21 to 61 atoms): 43 to 424 s each on 16 vCPUs (AMD EPYC, Intel Xeon).", "r²SCAN+rVV10 single point of a slab in our DFT code, 7 runs (21 to 61 atoms): 15 to 283 s each on 16 vCPUs (AMD EPYC, Intel Xeon)."]}